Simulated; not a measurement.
{"formula": "Ba2Mn(AsO4)2", "space_group": "P-1", "property": "relaxed structure and formation energy", "method": {"name": "r²SCAN+U (U = 1.7 eV on Mn)", "program": "dft", "known_error": "On oxides and halides with a U in our tests, it missed measured formation enthalpies by 0.03 eV per atom and volumes by 1% on average. Its competing phases and elements may have used any of our builds. Put on one zero, their energies agreed within 0.13 meV per atom in nine of ten, but about one magnetic run in fifty ended in another state."}, "notes": ["The hull is built from a list of measured and predicted phases of these elements, in the same method. Most of those were relaxed by a learned potential and then loosely by DFT, which in a few left the potential's cell as it was.", "The energies of the metals with a U, and of O₂, F₂ and Cl₂, each have a shift that is fitted to measured formation enthalpies.", "A label such as O1 counts that element's sites, in the structure's order.", "The formation energy is relative to bcc Ba, Mn's fitted energy, black As (not its usual form) and O₂'s fitted energy.", "Its gap is called direct or indirect in the zone of the magnetic cell, which is twice as large as the crystal's primitive cell and folds its bands.", "In our tests on oxides of divalent Mn or Ni, the gap in r²SCAN with a U was mostly too narrow, by up to 1.8 eV.", "r²SCAN+U can choose the wrong magnetic order, or give one to a crystal that really has none."], "structure": {"cell": {"a": 5.287, "b": 5.771, "c": 7.242, "alpha": 75.2, "beta": 83.93, "gamma": 76.63}, "sites": [["Ba", "2i", 0.2375, 0.518, 0.6932], ["Mn", "1a", 0, 0, 0], ["As", "2i", 0.3624, 0.106, 0.245], ["O", "2i", 0.1726, 0.2658, 0.0564], ["O", "2i", 0.2783, 0.2761, 0.4086], ["O", "2i", 0.2904, 0.825, 0.2999], ["O", "2i", 0.319, 0.8994, 0.8173]], "relaxed_in": "r²SCAN+U (U = 1.7 eV on Mn)", "before_relaxation": {"source": "a calculated one from the Open Quantum Materials Database", "space_group": "P-1", "cell": {"a": 5.315, "b": 5.82, "c": 7.141, "alpha": 73.85, "beta": 84.84, "gamma": 75.39}, "sites": [["Ba", "2i", 0.238, 0.5298, 0.69], ["Mn", "1a", 0, 0, 0], ["As", "2i", 0.3649, 0.1025, 0.2459], ["O", "2i", 0.1648, 0.2699, 0.0507], ["O", "2i", 0.2785, 0.2695, 0.415], ["O", "2i", 0.2925, 0.8183, 0.2987], ["O", "2i", 0.3161, 0.8981, 0.8184]]}}, "values": {"formation_energy_eV_per_atom": -2.285, "energy_above_hull_meV_per_atom": 65, "band_gap_eV": 2.77, "gap_is_direct": true, "least_direct_gap_eV": 2.77, "density_g_per_cm3": 4.86, "volume_Å3_per_atom": 15.97, "magnetic_order": "antiferromagnetic", "kind_of_order_is_decided_in_this_method": true, "net_moment_μB_per_formula_unit": 0.0, "dimensions_of_bonding": 3, "is_polar": false, "nearest_neighbours_Å": {"As–O": 1.69, "Mn–O": 2.1, "Ba–O": 2.69}, "neighbours": {"Ba": "8 O at 2.69 to 3.01 Å [1 more O at 3.39 Å]", "Mn": "6 O (4 at 2.10 and 2 at 2.64 Å)", "As": "4 O (3 at 1.69 and 1 at 1.72 Å) [AsO₄ tetrahedron, angles 104 to 118°]", "O1": "1 As at 1.72 Å, 1 Mn at 2.10 Å (As–O–Mn 103°) and 2 Ba at 2.69 and 2.94 Å", "O2": "1 As at 1.69 Å and 3 Ba (1 at 2.74, 1 at 2.81 and 1 at 3.01 Å)", "O3": "1 As at 1.69 Å, 1 Mn at 2.64 Å and 2 Ba at 2.80 and 2.97 Å", "O4": "1 As at 1.69 Å, 1 Mn at 2.10 Å (As–O–Mn 147°) and 1 Ba at 2.71 Å"}, "shortest_distances_of_other_pairs_Å": {"Ba–Mn": 3.63, "Ba–Ba": 3.74}, "lowest_mixture_of_other_formulas": [{"formula": "Ba3(AsO4)2", "space_group": "R-3m", "share_of_atoms": 0.667, "formation_energy_eV_per_atom": -2.615, "structure_is_from": "the Materials Project"}, {"formula": "Mn3(AsO4)2", "space_group": "P2_1/c", "share_of_atoms": 0.333, "formation_energy_eV_per_atom": -1.819}], "energy_above_that_mixture_meV_per_atom": 65}, "notes_on_the_results": {"notes": ["DFT reaches this structure both by itself and after a learned potential has taken the relaxation's first steps. No distortion of lower symmetry was looked for, except any that an order of spins or orbitals brings, so the crystal may be unstable against one.", "Through its 8 O, Ba shares a face with 1 Ba, edges with 2 Ba, 1 Mn and 2 As, and corners with 2 Ba, 3 Mn and 4 As. Through its 6 O, Mn shares edges with 2 Ba and 2 As, and corners with 6 Ba and 2 As. Through its 4 O, As shares edges with 2 Ba and 1 Mn, and corners with 4 Ba and 1 Mn.", "Another structure of this formula, one from the Materials Project in space group P2_1/c, lies 59 meV per atom below the crystal. That structure has a formation energy of −2.345 eV per atom and 16.2 Å³ per atom, and is listed with 52 atoms in its primitive cell. On its own mesh of k-points, that structure's gap is 3.1 eV in r²SCAN+U (a full calculation may find another magnetic order, and a gap that differs by about 1 eV). The Materials Project or the COD lists a sample in that space group.", "Occupations of the d shells' natural orbitals, out of 1 for each spin, with U = 1.7 eV on Mn: Mn, majority 1.00 × 3, 0.98 × 2 and minority 0.11, 0.05, 0.04, 0.03, 0.02."]}, "run_times": {"relaxation_and_ground_state": ["The learned potential PET-OMat, first guess at the structure, which DFT may not use (13 atoms): 10 s on 4 vCPUs (AMD EPYC).", "r²SCAN+U single point, 17 runs (spin-polarised): from 7 s (13 atoms, 60 k-points, light settings) to 33 s (26 atoms, 112 k-points) on 16 vCPUs (AMD EPYC), summing to 3.3 min.", "r²SCAN+U relaxation, 2 runs (13 atoms, spin-polarised): 15 s (36 k-points, 6 steps) and 20 s (60 k-points, 8 steps) on 16 vCPUs (AMD EPYC).", "r²SCAN+U single point with band energies, 2 runs (26 atoms, 112 k-points, spin-polarised): 28 s (bands at 7 k-points) and 67 s (bands at 116 k-points) on 16 vCPUs (AMD EPYC).", "Together these used 88 vCPU-minutes."]}}